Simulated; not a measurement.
{"formula": "BiTaO4", "space_group": "Pnna", "property": "the electronic and static permittivities, Born charges and optical vibrations at Γ", "method": {"name": "the dielectric response, starting from the crystal as relaxed in HSE06", "program": "our DFT code", "run_in": "HSE06", "by_quantity": ["birefringence: HSE06, of the electrons alone, at long wavelengths; in size", "refractive index: HSE06, of the electrons alone, at long wavelengths"], "in_general": "Perturbation theory gives the electronic permittivity and, except in most magnets, the Born charges. Where it can't take the ground state's functional, another stands in. Harmonic vibrations give the ions' part. Against measurements, r²SCAN's electronic permittivity was typically 5% off (HSE06's 2%), at worst 31% high or 66% low, and the top frequency 3%. Across 120 crystals, r²SCAN's static permittivity was typically 4% off below 20, and 21% above. Our DFT code gives the electrons' response and force constants. A repeat uses VASP. Our own scripts take slopes where runs give only forces or Berry phases, impose symmetry and sum rules, find the modes, and apply Gonze and Lee's formulas.", "caveats": ["Our DFT code calculated the response to a field and the vibrations at Γ by perturbation theory in HSE06, for the relaxed crystal. The force constants come from a coarser k-mesh than usual, and are corrected by the change that r²SCAN shows between the two. The field's k-mesh was a little too coarse. So the response is corrected by two thirds of the change that r²SCAN shows from that mesh to a converged one, since HSE06's electronic permittivity changed by about that share in our tests."]}, "values": {"electronic_permittivity": 4.95, "static_permittivity": 49.3, "refractive_index": 2.225, "birefringence": 0.049, "lowest_optical_vibration_at_Γ_in_cm⁻¹": 37, "highest_vibration_at_Γ_without_the_longitudinal_shift_in_cm⁻¹": 916, "highest_vibration_at_Γ_with_the_longitudinal_shift_in_cm⁻¹": 916}, "structure": {"cell": {"a": 5.658, "b": 11.811, "c": 4.988}, "sites": [["Bi", "4c", 0.25, 0, 0.2163], ["Ta", "4d", 0.6337, 0.25, 0.25], ["O", "8e", 0.0841, 0.0974, 0.9112], ["O", "8e", 0.147, 0.697, 0.0064]], "relaxed_in": "HSE06", "starting_structure": "a measured one from the Crystallography Open Database"}, "notes_on_the_results": {"notes": ["Our DFT code calculated the response to a field and the vibrations at Γ by perturbation theory in HSE06, for the relaxed crystal. The force constants come from a coarser k-mesh than usual, and are corrected by the change that r²SCAN shows between the two. The field's k-mesh was a little too coarse. So the response is corrected by two thirds of the change that r²SCAN shows from that mesh to a converged one, since HSE06's electronic permittivity changed by about that share in our tests. Uncorrected, its mean is 4.83.", "Electronic permittivity ε∞, with the ions held: 4.98 along a, 5.04 along b and 4.82 along c, with a mean of 4.95. Well below the gap and above the vibrations, the mean gives a refractive index of 2.225, and the birefringence is 0.049.", "Born charges in e, as means over directions: Bi +4.35 (principal values +3.80, +4.20 and +5.05), Ta +7.44, O1 −2.86 (principal values −4.59, −2.91 and −1.07), O2 −3.04 (principal values −5.51, −2.24 and −1.36).", "Static permittivity, with the ions free and the cell held: 28.2 along a, 90.2 along b and 29.3 along c, with a mean of 49.3. Of the 44.3 that the ions add to the mean, 13.8 comes from the vibration at 100 cm⁻¹ (kinetic energy 47% O, 33% Bi and 20% Ta) and 8.87 from that at 38 cm⁻¹ (76% Bi and 23% O). The polar vibrations' mean frequency, weighted by what each adds and taken over inverse squares, is 74 cm⁻¹.", "Optical vibrations at Γ, without the longitudinal shift, run from 37 to 916 cm⁻¹, and number 69. The lowest one's kinetic energy is 66% Bi, 23% Ta and 11% O, and the highest one's 99% O. With the field that a long polar wave brings, the polar vibrations reach 779 cm⁻¹ at most, so the highest frequency is still the 916 of one that isn't polar."]}, "run_times": {"this_calculation": ["Our DFT code, HSE06 DFPT Γ-point phonons with their ground state (24 atoms, 18 k-points): 59 min on 16 vCPUs (Intel Xeon).", "Our DFT code, r²SCAN DFPT Γ-point phonons with their ground state, 2 runs (24 atoms): 3.6 min (24 k-points) and 5.4 min (18 k-points) on 16 vCPUs.", "Our DFT code, HSE06 single point (24 atoms, 8 k-points): 58 s on 16 vCPUs (Intel Xeon).", "Our DFT code, HSE06 DFPT permittivity and Born charges with their ground state (24 atoms, 8 k-points): 12 min on 16 vCPUs (Intel Xeon).", "Our DFT code, r²SCAN DFPT permittivity and Born charges with their ground state (24 atoms, 8 k-points): 3.0 min on 4 vCPUs (Intel Xeon).", "Our DFT code, r²SCAN DFPT permittivity and Born charges with their ground state (24 atoms, 24 k-points, 6×6×6 k-mesh for the field's response in a reduced basis): 11 min on 16 vCPUs (Intel Xeon).", "Together these used 25 vCPU-hours."]}}